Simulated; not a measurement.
{"formula": "HfVCl6", "space_group": "P-31c", "property": "electric field gradients and quadrupole couplings", "method": {"name": "r²SCAN+U+rVV10 (U = 1 eV on V)", "program": "dft", "known_error": "In our tests on 74 crystals, none a known magnet or with a U, 83 quadrupole couplings lay typically 10% from the measured ones, but small ones can be far off, and in four salts with nearly degenerate d orbitals Fe's Mössbauer splittings were mostly 1.6 to 3 times too large."}, "notes": ["The gradients are for atoms at rest. Vzz is the tensor's principal value of largest size. A coupling is the size of eQVzz/h, for the isotope's tabulated quadrupole moment Q (Stone, IAEA, INDC(NDS)-0833, 2021).", "Spin–orbit coupling is left out, which can move the gradients at and beside Hf. In our tests it moved some heavy elements' by next to nothing, and Bi's in Bi₂Se₃ by over half.", "The gradients are those of the magnetic state, whose order, uneven filling of the orbitals or slight distortion can give a site a gradient or an asymmetry that the structure's symmetry forbids. Where it makes a site's atoms differ, the largest is given. An NQR line leaves out the hyperfine field of that order, which would split it.", "The remaining notes are on the crystal's structure and ground state.", "In our tests on five chlorides and bromides, the gap in r²SCAN with a U was up to 1.5 eV too narrow.", "r²SCAN+U+rVV10 can choose the wrong magnetic order, or give one to a crystal that really has none."], "caution": "The crystal's structure or ground state is in some doubt; see the notes after the results.", "values": {"sites": {"Hf": {"Vzz_1e21_V_per_m2": 0.32, "asymmetry": 0.0, "isotope": "177Hf", "quadrupole_coupling_size_MHz": 26.2, "highest_NQR_line_MHz": 5.61}, "V": {"Vzz_1e21_V_per_m2": -0.26, "asymmetry": 0.0, "isotope": "51V", "quadrupole_coupling_size_MHz": 0.325, "highest_NQR_line_MHz": 0.07}, "Cl": {"Vzz_1e21_V_per_m2": -6.73, "asymmetry": 0.35, "Vzz_axis": "at 89° to its shortest bond (to Hf)", "isotope": "35Cl", "quadrupole_coupling_size_MHz": 13.3, "highest_NQR_line_MHz": 6.79}}}, "structure": {"cell": {"a": 6.216, "c": 11.705}, "sites": [["Hf", "2c", "1/3", "2/3", 0.25], ["V", "2a", 0, 0, 0.25], ["Cl", "12i", 0.0165, 0.3373, 0.1293]], "relaxed_in": "r²SCAN+U+rVV10 (U = 1 eV on V)", "starting_structure": "a calculated one from the Open Quantum Materials Database"}, "ground_state": {"method": "r²SCAN+U+rVV10", "program": "dft", "energy_above_hull_meV_per_atom": 0, "magnetic_order": "antiferromagnetic", "kind_of_order_is_decided_in_this_method": false}, "notes_on_the_results": {"notes": ["By Löwdin's projections, Cl's p orbital along the axis of Vzz holds 1.87 electrons, and the two across it 1.77 each on average. These counts move charge from anions to cations, so they compare only between sites with like neighbours, and to about 0.03 electron. In our tests an imbalance of under 0.2 electron followed the gradient poorly.", "The remaining notes are on the crystal's structure and ground state.", "The magnetic order is undecided, since the lowest states are too close to rank with confidence.", "The gap depends on the order: in r²SCAN+U+rVV10 and on the same k-points, another state, with a net moment of 3.0 μB per formula unit, has a gap that is 0.11 eV narrower."]}, "run_times": {"this_property": ["r²SCAN+U+rVV10 single point with electric field gradients (32 atoms, 72 k-points, spin-polarised): 91 s on 16 vCPUs (Intel Xeon).", "r²SCAN+U+rVV10 single point (32 atoms, 72 k-points, spin-polarised): 94 s on 16 vCPUs (Intel Xeon).", "Together these used 49 vCPU-minutes."]}}